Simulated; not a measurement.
{"series": "on several surfaces: first GaCl₃ monomer binds at X–H and loses Cl as HCl; and in this step H₂O replaces the grafted group's Cl with OH, releasing HCl", "what_changes": "the surface", "about": "These values are gathered from the members' own records, and the series may have further members that aren't given here. A pair of members is compared in the methods that have both. The methods disagree on it if two put it in opposite orders, each by more than any stated margin, and it's otherwise too close to tell if one is within that margin. Signs are counted likewise. A percentage is null where the mean size is within the margin. Agreement between methods doesn't show that they're right.", "quantities": [{"quantity": "the barrier from the lowest earlier minimum on the surface to the saddle, in eV"}, {"quantity": "the largest rise on the whole way from the reactants to the products, any desorption included, in eV"}, {"quantity": "the saddle's energy from the gas, in eV"}, {"quantity": "the adsorption energy, in eV", "methods_and_checks": ["Plane-wave PAW DFT on slabs in the DFT code, with no zero-point terms. A learned potential proposed the structures, r²SCAN+rVV10 converged them, and any other method is a single point on those. This sort of step missed our check against measurements. Against 4 measured apparent activation energies, of silanes with silica's OH and of water with Al–CH₃, with zero-point terms added, r²SCAN+rVV10 was off by 0.27 eV on average (31% of their mean size), and too low in 2. On the same structures the error was 0.26 eV (30%) in HSE06-D3(BJ), 0.28 eV (33%) in rev-vdW-DF2, 0.48 eV (56%) in RPBE. Of 5 differences over 0.3 eV between those cases, r²SCAN+rVV10 had the right sign in 3, and was off by 0.45 eV (55%) on average. One reference was measured in supercritical CO₂, and one is our slope through two measured rates. No barrier of a metal precursor, or on a nitride, was checked. As a rough test of energies, one molecule's ligand exchanges in r²SCAN+rVV10 released this share of a whole cycle's measured heat, which includes the film's condensation: 72% for Al₂O₃. RPBE has no dispersion term, so can put a state that dispersion binds, as it does a large adsorbed molecule, far too high. The methods' agreement is therefore also counted without it."], "members": [{"member": "hydroxylated bixbyite In₂O₃(111), with 3.4 bridging OH per nm²", "note": "Its own record lists a doubt.", "r²SCAN+rVV10": -1.14, "HSE06-D3(BJ)": -1.02, "rev-vdW-DF2": -0.95, "RPBE": -0.46, "ωB97M-V": -1.08}, {"member": "hydroxylated rutile SnO₂(110), with 4.7 terminal OH and 4.7 bridging OH per nm²", "r²SCAN+rVV10": -0.8, "HSE06-D3(BJ)": -0.78, "rev-vdW-DF2": -0.72, "RPBE": -0.32}, {"member": "hydroxylated wurtzite ZnO(0001), with 5.6 bridging OH per nm²", "note": "Its own record lists a doubt. In its adsorbed state a bond of the surface's own has already changed. Its largest rise ends at a product far above its lowest.", "r²SCAN+rVV10": -1.2, "HSE06-D3(BJ)": -1.18, "rev-vdW-DF2": -1.07, "RPBE": -0.65, "ωB97M-V": -1.12}, {"member": "hydroxylated β-Ga₂O₃(010), with 5.8 terminal OH and 5.8 bridging OH per nm²", "note": "Its own record lists a doubt.", "r²SCAN+rVV10": -0.95, "HSE06-D3(BJ)": -0.79, "rev-vdW-DF2": -0.75, "RPBE": -0.19, "ωB97M-V": -0.93}], "agreement": {"margin": 0.03, "all methods but RPBE": {"on_each_member's_sign": {"agree": 4, "disagree": 0}, "on_each_pair's_order": {"agree": 5, "disagree": 0, "too_close_to_tell": 1}}, "all methods": {"on_each_member's_sign": {"agree": 4, "disagree": 0}, "on_each_pair's_order": {"agree": 5, "disagree": 1}}, "HSE06-D3(BJ) against r²SCAN+rVV10": {"on_each_member's_sign": {"agree": 4, "disagree": 0}, "on_each_pair's_order": {"agree": 5, "disagree": 0, "too_close_to_tell": 1}, "mean_difference": 0.08, "mean_absolute_difference_as_percent_of_the_mean_size": 7.8, "mean_absolute_difference_in_changes_between_members_as_percent_of_their_mean_size": 37.4}, "rev-vdW-DF2 against r²SCAN+rVV10": {"on_each_member's_sign": {"agree": 4, "disagree": 0}, "on_each_pair's_order": {"agree": 5, "disagree": 0, "too_close_to_tell": 1}, "mean_difference": 0.15, "mean_absolute_difference_as_percent_of_the_mean_size": 14.7, "mean_absolute_difference_in_changes_between_members_as_percent_of_their_mean_size": 30.2}, "ωB97M-V against r²SCAN+rVV10": {"on_each_member's_sign": {"agree": 3, "disagree": 0}, "on_each_pair's_order": {"agree": 3, "disagree": 0}, "mean_difference": 0.0533, "mean_absolute_difference_as_percent_of_the_mean_size": 4.9, "mean_absolute_difference_in_changes_between_members_as_percent_of_their_mean_size": 24.0}, "RPBE against r²SCAN+rVV10": {"on_each_member's_sign": {"agree": 4, "disagree": 0}, "on_each_pair's_order": {"agree": 5, "disagree": 1}, "mean_difference": 0.617, "mean_absolute_difference_as_percent_of_the_mean_size": 60.4, "mean_absolute_difference_in_changes_between_members_as_percent_of_their_mean_size": 69.8}}}, {"quantity": "the reaction energy, in eV", "methods_and_checks": ["Plane-wave PAW DFT on slabs in the DFT code, with no zero-point terms. A learned potential proposed the structures, r²SCAN+rVV10 converged them, and any other method is a single point on those. This sort of step missed our check against measurements. Against 4 measured apparent activation energies, of silanes with silica's OH and of water with Al–CH₃, with zero-point terms added, r²SCAN+rVV10 was off by 0.27 eV on average (31% of their mean size), and too low in 2. On the same structures the error was 0.26 eV (30%) in HSE06-D3(BJ), 0.28 eV (33%) in rev-vdW-DF2, 0.48 eV (56%) in RPBE. Of 5 differences over 0.3 eV between those cases, r²SCAN+rVV10 had the right sign in 3, and was off by 0.45 eV (55%) on average. One reference was measured in supercritical CO₂, and one is our slope through two measured rates. No barrier of a metal precursor, or on a nitride, was checked. As a rough test of energies, one molecule's ligand exchanges in r²SCAN+rVV10 released this share of a whole cycle's measured heat, which includes the film's condensation: 72% for Al₂O₃. RPBE has no dispersion term, so can put a state that dispersion binds, as it does a large adsorbed molecule, far too high. The methods' agreement is therefore also counted without it."], "members": [{"member": "hydroxylated bixbyite In₂O₃(111), with 3.4 bridging OH per nm²", "note": "Its own record lists a doubt.", "r²SCAN+rVV10": 0.63, "HSE06-D3(BJ)": 0.73, "rev-vdW-DF2": 0.59, "RPBE": 0.59, "ωB97M-V": 0.65}, {"member": "hydroxylated rutile SnO₂(110), with 4.7 terminal OH and 4.7 bridging OH per nm²", "r²SCAN+rVV10": 0.27, "HSE06-D3(BJ)": 0.33, "rev-vdW-DF2": 0.24, "RPBE": 0.28}, {"member": "hydroxylated wurtzite ZnO(0001), with 5.6 bridging OH per nm²", "note": "Its own record lists a doubt. Its largest rise ends at a product far above its lowest.", "r²SCAN+rVV10": 0.55, "HSE06-D3(BJ)": 0.63, "rev-vdW-DF2": 0.51, "RPBE": 0.51, "ωB97M-V": 0.55}, {"member": "hydroxylated β-Ga₂O₃(010), with 5.8 terminal OH and 5.8 bridging OH per nm²", "note": "Its own record lists a doubt.", "r²SCAN+rVV10": 0.2, "HSE06-D3(BJ)": 0.32, "rev-vdW-DF2": 0.22, "RPBE": 0.21, "ωB97M-V": 0.2}], "agreement": {"margin": 0.03, "all methods but RPBE": {"on_each_member's_sign": {"agree": 4, "disagree": 0}, "on_each_pair's_order": {"agree": 5, "disagree": 0, "too_close_to_tell": 1}}, "all methods": {"on_each_member's_sign": {"agree": 4, "disagree": 0}, "on_each_pair's_order": {"agree": 5, "disagree": 0, "too_close_to_tell": 1}}, "HSE06-D3(BJ) against r²SCAN+rVV10": {"on_each_member's_sign": {"agree": 4, "disagree": 0}, "on_each_pair's_order": {"agree": 5, "disagree": 0, "too_close_to_tell": 1}, "mean_difference": 0.09, "mean_absolute_difference_as_percent_of_the_mean_size": 21.8, "mean_absolute_difference_in_changes_between_members_as_percent_of_their_mean_size": 12.7}, "rev-vdW-DF2 against r²SCAN+rVV10": {"on_each_member's_sign": {"agree": 4, "disagree": 0}, "on_each_pair's_order": {"agree": 5, "disagree": 0, "too_close_to_tell": 1}, "mean_difference": -0.0225, "mean_absolute_difference_as_percent_of_the_mean_size": 7.9, "mean_absolute_difference_in_changes_between_members_as_percent_of_their_mean_size": 12.1}, "ωB97M-V against r²SCAN+rVV10": {"on_each_member's_sign": {"agree": 3, "disagree": 0}, "on_each_pair's_order": {"agree": 3, "disagree": 0}, "mean_difference": 0.00667, "mean_absolute_difference_as_percent_of_the_mean_size": 1.4, "mean_absolute_difference_in_changes_between_members_as_percent_of_their_mean_size": 4.7}, "RPBE against r²SCAN+rVV10": {"on_each_member's_sign": {"agree": 4, "disagree": 0}, "on_each_pair's_order": {"agree": 6, "disagree": 0}, "mean_difference": -0.015, "mean_absolute_difference_as_percent_of_the_mean_size": 6.1, "mean_absolute_difference_in_changes_between_members_as_percent_of_their_mean_size": 12.7}}}]}